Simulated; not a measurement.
{"formula": "Nb4GaSi", "space_group": "P4/mcc", "property": "relaxed structure and formation energy", "method": {"name": "r²SCAN", "program": "dft", "known_error": "On alloys and other crystals with few anions or none in our tests, it missed measured formation enthalpies by 0.05 eV per atom and volumes by 1.5% on average. Its competing phases and elements may have used any of our builds. Put on one zero, their energies agreed within 0.13 meV per atom in nine of ten, but about one magnetic run in fifty ended in another state."}, "notes": ["A learned potential took the relaxation's first steps, and DFT finished it. No distortion of lower symmetry was looked for, except any that an order of spins or orbitals brings, so the crystal may be unstable against one.", "The hull is built from a list of measured and predicted phases of these elements, in the same method. Most of those were relaxed by a learned potential and then loosely by DFT, which in a few left the potential's cell as it was.", "In our tests the cohesive energies of 22 transition metals missed by 0.4 eV per atom on average, and a compound carries its elements' errors in proportion.", "The states at the Fermi level are averaged over about 0.1 eV.", "The formation energy is relative to bcc Nb, α-Ga and diamond Si.", "Our list of phases has no other structure of this formula, so none was compared."], "structure": {"cell": {"a": 6.231, "c": 5.15}, "sites": [["Nb", "8m", 0.1654, 0.3472, 0], ["Ga", "2a", 0, 0, 0.25], ["Si", "2c", 0.5, 0.5, 0.25]], "relaxed_in": "r²SCAN", "before_relaxation": {"source": "a calculated one from the Alexandria database", "space_group": "P4/mcc", "cell": {"a": 6.25, "c": 5.196}, "sites": [["Nb", "8m", 0.1657, 0.3481, 0], ["Ga", "2a", 0, 0, 0.25], ["Si", "2c", 0.5, 0.5, 0.25]]}}, "values": {"formation_energy_eV_per_atom": -0.491, "energy_above_hull_meV_per_atom": 41, "cohesive_energy_eV_per_atom": 6.03, "band_gap_eV": 0.0, "states_at_fermi_level_per_eV_per_atom": 0.65, "unenhanced_sommerfeld_coefficient_mJ_per_K2_per_mol_of_atoms": 1.54, "density_g_per_cm3": 7.8, "volume_Å3_per_atom": 16.66, "magnetic_order": "none", "dimensions_of_bonding": 3, "is_polar": false, "nearest_neighbours_Å": {"Ga–Ga": 2.57, "Si–Si": 2.57, "Nb–Si": 2.63}, "neighbours": {"Nb": "2 Si at 2.63 Å, 2 Ga at 2.72 Å and 11 Nb at 2.81 to 3.39 Å", "Ga": "2 Ga at 2.57 Å and 8 Nb at 2.72 Å", "Si": "2 Si at 2.57 Å and 8 Nb at 2.63 Å"}, "lowest_mixture_of_other_formulas": [{"formula": "Nb5GaSi2", "space_group": "I4/mcm", "share_of_atoms": 0.667, "formation_energy_eV_per_atom": -0.658, "structure_is_from": "Alexandria"}, {"formula": "Nb3Ga2", "space_group": "P4/mbm", "share_of_atoms": 0.208, "formation_energy_eV_per_atom": -0.449, "structure_is_from": "the Materials Project"}, {"formula": "Nb", "share_of_atoms": 0.125}], "energy_above_that_mixture_meV_per_atom": 41}, "notes_on_the_results": {"notes": ["No lower state came from starting with parallel or opposed spins."]}, "run_times": {"relaxation_and_ground_state": ["The learned potential PET-MAD, first guess at the structure, which DFT may not use (12 atoms): 16 s on 4 vCPUs (AMD EPYC).", "r²SCAN single point, 10 runs (12 atoms): from 8 s (160 k-points, light settings) to 28 s (160 k-points, spin-polarised, light settings) on 4 vCPUs (AMD EPYC), summing to 2.8 min.", "r²SCAN single point, 2 runs (24 atoms, 80 k-points, spin-polarised, light settings): 9 to 10 s each on 16 vCPUs (AMD EPYC).", "r²SCAN relaxation (12 atoms, 180 k-points, 5 steps): 9 s on 16 vCPUs (AMD EPYC).", "r²SCAN single point with band energies (12 atoms, 250 k-points, bands at 115 k-points): 8 s on 16 vCPUs (AMD EPYC).", "Together these used 22 vCPU-minutes."]}}